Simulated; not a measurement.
{"formula": "Na2Gd2Ti3O10", "space_group": "I4/mmm", "property": "surface energy and band edges", "of": {"face": "(1 0 5)", "termination": "half a plane of O, with Na at 0.19 Å beneath it as cut"}, "method": {"name": "r²SCAN on a slab", "program": "dft"}, "notes": ["The cut leaves half of one plane on each side, and a face that ends in a whole plane can have very different values.", "The slab is bare and stoichiometric. A learned potential (PET-OMat, with Tb for Gd) chose its cut and starting positions, from which r²SCAN relaxed it, with its middle held.", "The remaining notes are on the crystal's structure and ground state.", "The gap in r²SCAN is typically 20 to 30% too narrow, by our tests.", "r²SCAN can choose the wrong magnetic order, or give one to a crystal that really has none."], "caution": "Some of these results are doubtful; see the notes after them.", "values": {"surface_energy_J_per_m2": null, "ionisation_energy_eV": null, "electron_affinity_eV": null}, "structure": {"cell": {"a": 3.796, "c": 28.355}, "sites": [["Na", "4e", 0, 0, 0.2878], ["Gd", "4e", 0, 0, 0.4245], ["Ti", "2a", 0, 0, 0], ["Ti", "4e", 0, 0, 0.146], ["O", "4c", 0, 0.5, 0], ["O", "4e", 0, 0, 0.0675], ["O", "4e", 0, 0, 0.2077], ["O", "8g", 0, 0.5, 0.1306]], "relaxed_in": "r²SCAN", "starting_structure": "a calculated one from the Materials Project", "slab": {"atoms": 204, "thickness_A": 18.9, "surface_cell": {"a": 7.59, "b": 17.17, "gamma": 96.3}}}, "ground_state": {"method": "r²SCAN", "program": "dft", "energy_above_hull_meV_per_atom": 77, "magnetic_order": "antiferromagnetic"}, "notes_on_the_results": {"notes": ["More than 3.5 Å below the face, neighbouring atoms move 0.8 Å against each other as the slab relaxes, so it may no longer be a piece of this crystal. So its figures are unreliable, and none is given as a value.", "The cut breaks 15.4 Gd–O (2.46 to 2.86 Å), 15.4 Na–O (2.69 to 2.99 Å) and 7.7 Ti–O (1.90 to 2.23 Å) bonds per nm², for the two new faces together."], "on_the_method": {"known_error": "None applies, since it gives no value."}}, "run_times": {"this_property": ["The learned potential PET-OMat, first guess at the structure, which DFT may not use (34 atoms): 9 s on 4 vCPUs (AMD EPYC).", "The learned potential PET-OMat, screening and relaxations of candidate slabs, 6 runs: from 7 s (at most 96 atoms) to 11 min (at most 200 atoms, 8 faces) on 16 vCPUs (AMD EPYC), summing to 24 min.", "r²SCAN relaxation in a fixed cell, 7 runs (spin-polarised, cell with vacuum): from 18 s (34 atoms, 9 k-points, 4 steps) to 30 min (170 atoms, 6 k-points, 18 steps) on 16 vCPUs (Intel Xeon), summing to 58 min.", "r²SCAN single point, 2 runs (34 atoms, spin-polarised, cell with vacuum): 34 s (9 k-points) and 71 s (16 k-points) on 4 vCPUs (Intel Xeon).", "r²SCAN single point, 11 runs (spin-polarised): from 24 s (34 atoms, 32 k-points) to 11 min (170 atoms, 6 k-points, cell with vacuum) on 16 vCPUs (Intel Xeon), summing to 52 min.", "r²SCAN single point with band energies, 3 runs (spin-polarised, cell with vacuum): from 2.0 min (68 atoms, 16 k-points, bands at 28 k-points) to 18 min (170 atoms, 6 k-points, bands at 17 k-points) on 16 vCPUs (Intel Xeon), summing to 35 min.", "r²SCAN single point with band energies (34 atoms, 20 k-points, bands at 1 k-point, spin-polarised): 59 s on 4 vCPUs (Intel Xeon).", "HSE06 single point, 2 runs (34 atoms, spin-polarised): 95 s (20 k-points) and 4.0 min (9 k-points, cell with vacuum) on 16 vCPUs (Intel Xeon).", "Together these used 47 vCPU-hours.", "These runs were for 4 cuts of its faces together."]}}